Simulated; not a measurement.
{"formula": "GaZr2(PO4)3", "space_group": "R-3c", "property": "Seebeck coefficient against doping and temperature", "of": {"carriers": "electrons"}, "method": {"name": "Boltzmann equation at a constant relaxation time, on HSE06's bands with spin–orbit coupling, as our own script fitted them to its levels and r²SCAN's", "program": "The DFT code and BoltzTraP2 26.3.1", "known_error": "In our only tests with gaps over 1 eV in r²SCAN, on three oxides and TiCoSb, whose gaps reach 2.2 eV, it fell short of all 14 measured coefficients, typically by a third."}, "notes": ["BoltzTraP2 interpolated the bands from 19 k-points that symmetry leaves distinct, and misses further points near the edges by about 5 meV.", "Each mass is that of one parabolic band with as many electrons and the same conductivity or Seebeck coefficient.", "The values without an axis are for grains of all orientations side by side.", "While one sign of carrier conducts, the coefficient depends on how the relaxation time changes with energy, and not on its length. The second set of values has scattering in proportion to the density of states, which in doped crystals missed measurements by more, nearly always falling short, and sometimes had the wrong sign.", "Doping only moves the Fermi level in the static crystal's bands, which is crude at 10²¹ per cm³. Phonon drag and polarons are left out, and whether the crystal can be so doped or so heated isn't calculated.", "The remaining notes are on the crystal's structure and ground state.", "The gap in r²SCAN is typically 20 to 30% too narrow, by our tests."], "caution": "Some of these results are doubtful; see the notes after them.", "structure": {"cell": {"a": 8.8, "c": 23.79}, "sites": [["Ga", "6b", 0, 0, 0], ["Zr", "12c", 0, 0, 0.1486], ["P", "18e", 0.2879, 0, 0.25], ["O", "36f", 0.0255, 0.1977, 0.906], ["O", "36f", 0.0357, 0.2077, 0.1981]], "relaxed_in": "r²SCAN", "starting_structure": "a calculated one from the Materials Project"}, "values": {"net_doping_per_cm3": [1e+18, 1e+19, 1e+20, 1e+21], "seebeck_coefficient_microvolt_per_K": {"300 K": [-731, -532, -334, -134], "600 K": [-794, -596, -398, -200], "900 K": [-837, -639, -441, -244]}, "seebeck_coefficient_with_scattering_by_density_of_states_microvolt_per_K": {"300 K": [-699, -500, -303, -110], "600 K": [-776, -578, -380, -185], "900 K": [-832, -633, -435, -241]}, "seebeck_coefficient_by_axis_microvolt_per_K": {"a": {"300 K": [-731, -533, -334, -133], "600 K": [-786, -587, -389, -190], "900 K": [-822, -624, -425, -227]}, "c": {"300 K": [-730, -532, -333, -135], "600 K": [-807, -608, -410, -216], "900 K": [-857, -659, -461, -266]}}, "conductivity_over_relaxation_time_1e18_per_ohm_m_s": {"300 K": [0.0046, 0.046, 0.45, 3.6], "600 K": [0.0023, 0.023, 0.23, 2.0], "900 K": [0.0016, 0.016, 0.16, 1.5]}, "conductivity_over_relaxation_time_by_axis_1e18_per_ohm_m_s": {"a": {"300 K": [0.0042, 0.042, 0.41, 3.4], "600 K": [0.0021, 0.021, 0.2, 1.8], "900 K": [0.0013, 0.013, 0.13, 1.2]}, "c": {"300 K": [0.0053, 0.053, 0.52, 4.1], "600 K": [0.0028, 0.028, 0.28, 2.5], "900 K": [0.0021, 0.021, 0.21, 2.0]}}, "fermi_level_above_the_conduction_band_bottom_eV": {"300 K": [-0.18, -0.12, -0.06, 0.01], "600 K": [-0.41, -0.29, -0.17, -0.04], "900 K": [-0.65, -0.47, -0.29, -0.11]}, "conductivity_mass_in_electron_masses": {"300 K": [6.1, 6.1, 6.3, 7.8], "600 K": [12, 12, 12, 14], "900 K": [18, 18, 18, 19]}, "seebeck_mass_in_electron_masses": {"300 K": [6.3, 6.3, 6.2, 5.2], "600 K": [5.1, 5.1, 5.1, 4.8], "900 K": [4.8, 4.8, 4.8, 4.6]}, "highest_power_factor_over_relaxation_time_1e10_W_per_m_K2_s": {"300 K": 7.7, "600 K": 8.1, "900 K": 8.7}, "doping_at_that_power_factor_per_cm3": {"300 K": 5e+20, "600 K": 1e+21, "900 K": 1e+21}, "seebeck_coefficient_at_that_power_factor_microvolt_per_K": {"300 K": -194, "600 K": -200, "900 K": -244}, "gap_of_these_bands_eV": 5.72}, "ground_state": {"method": "r²SCAN", "program": "dft", "energy_above_hull_meV_per_atom": 44, "magnetic_order": "none"}, "notes_on_the_results": {"notes": ["The electrons are so heavy that they may hop rather than move in bands, which the calculation assumes.", "The bands are r²SCAN's, corrected by a fit to HSE06's own levels at 21 k-points. Near the edges the fit misses a point that is left out of it by about 8 meV, on average.", "The bands have a gap of 5.72 eV, against a gap of 4.83 eV in r²SCAN with spin–orbit coupling.", "Within 0.3 eV of their bottom, the conduction bands have minima at the zone-boundary point k = (0, 0.5, 1) (3 valleys), at a point near k = (0.23, 0, 0.53) (5 valleys), at a point near k = (0.15, 0.15, 0) (one valley, 0.06 eV higher), at a point near k = (0, 0.18, 0.47) (6 valleys, 0.08 eV higher) and further off at other points. Here k is in the reciprocal axes of the conventional cell. Valleys with a barrier of under 15 meV between them count as one.", "The highest power factor is sought among the dopings of 10¹⁷ to 10²¹ per cm³ that give the coefficient the carriers' own sign, and leave the Fermi level within 0.5 eV of the gap. At 600 and 900 K it is still rising at one of those limits."]}, "run_times": {"this_property": ["r²SCAN+SOC single point with band energies, 3 runs (36 atoms, 25 k-points): from 21 s (bands at 4 k-points) to 75 s (bands at 35 k-points) on 16 vCPUs (AMD EPYC), summing to 2.1 min.", "Gaussian-process model of a hybrid's correction to the bands, 3 runs: 1 s each on 4 vCPUs (AMD EPYC), summing to 3 s.", "HSE06+SOC single point with band energies, 3 runs (36 atoms, 2×2×2 k-mesh, light settings): from 2.1 min (bands at 5 k-points) to 2.6 min (bands at 6 k-points) on 32 vCPUs (AMD EPYC), summing to 6.9 min.", "BoltzTraP2, band interpolation and Boltzmann transport (36 atoms, 27 bands, 19 irreducible k-points): 5 s on 4 vCPUs (AMD EPYC).", "BoltzTraP2, band interpolation and search for valleys (36 atoms, 27 bands, 19 irreducible k-points): 2 s on 4 vCPUs (AMD EPYC).", "Together these used 4.3 vCPU-hours."]}}